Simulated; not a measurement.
{"formula": "Sn4AsSe3", "space_group": "I4/mmm", "property": "relaxed structure and formation energy", "method": {"name": "r²SCAN+rVV10", "program": "dft"}, "notes": ["A learned potential took the relaxation's first steps, and DFT finished it. No distortion of lower symmetry was looked for, except any that an order of spins or orbitals brings, so the crystal may be unstable against one.", "The values with spin–orbit coupling rest on a further run, with no atom moved. All the others leave it out.", "The hull is built from a list of measured and predicted phases of these elements, in the same method. Most of those were relaxed by a learned potential and then loosely by DFT, which in a few left the potential's cell as it was.", "The states at the Fermi level are averaged over about 0.1 eV.", "A label such as Sn1 counts that element's sites, in the structure's order.", "The formation energy is relative to grey Sn, grey As and trigonal Se.", "Our list of phases has no other structure of this formula, so none was compared."], "values": {"formation_energy_eV_per_atom": -0.325, "energy_above_hull_meV_per_atom": 57, "cohesive_energy_eV_per_atom": 3.45, "band_gap_eV": 0.0, "states_at_fermi_level_per_eV_per_atom": 0.34, "unenhanced_sommerfeld_coefficient_mJ_per_K2_per_mol_of_atoms": 0.79, "density_g_per_cm3": 6.32, "volume_Å3_per_atom": 25.82, "magnetic_order": "none", "formation_energy_with_spin_orbit_eV_per_atom": -0.316, "band_gap_with_spin_orbit_eV": 0.0, "states_at_fermi_level_with_spin_orbit_per_eV_per_atom": 0.34, "dimensions_of_bonding": 3, "is_polar": false, "nearest_neighbours_Å": {"Sn–As": 2.88, "Sn–Se": 2.94}, "neighbours": {"Sn1": "2 As at 2.94 Å and 4 Se (2 at 2.94 and 2 at 2.98 Å) [SnAs₂Se₄ octahedron]", "Sn2": "1 As at 2.88 Å and 5 Se (4 at 2.94 and 1 at 3.08 Å) [SnAsSe₅ octahedron]", "As": "6 Sn (2 at 2.88 and 4 at 2.94 Å)", "Se1": "6 Sn (4 at 2.94 and 2 at 3.08 Å)", "Se2": "6 Sn (4 at 2.94 and 2 at 2.98 Å)"}, "lowest_mixture_of_other_formulas": [{"formula": "SnSe", "space_group": "Pnma", "share_of_atoms": 0.75, "formation_energy_eV_per_atom": -0.478, "structure_is_from": "the Materials Project"}, {"formula": "SnAs", "space_group": "I4mm", "share_of_atoms": 0.25, "formation_energy_eV_per_atom": -0.094, "structure_is_by_analogy": true}], "energy_above_that_mixture_meV_per_atom": 57}, "structure": {"cell": {"a": 5.886, "c": 11.925}, "sites": [["Sn", "4c", 0, 0.5, 0], ["Sn", "4e", 0, 0, 0.2415], ["As", "2a", 0, 0, 0], ["Se", "2b", 0, 0, 0.5], ["Se", "4d", 0, 0.5, 0.25]], "relaxed_in": "r²SCAN+rVV10", "before_relaxation": {"source": "a calculated one from the Alexandria database", "space_group": "I4/mmm", "cell": {"a": 5.956, "c": 12.052}, "sites": [["Sn", "4c", 0, 0.5, 0], ["Sn", "4e", 0, 0, 0.2414], ["As", "2a", 0, 0, 0], ["Se", "2b", 0, 0, 0.5], ["Se", "4d", 0, 0.5, 0.25]]}}, "notes_on_the_results": {"notes": ["Through its 2 As and 4 Se, Sn1 shares edges with 12 Sn, and corners with 6 Sn (Sn–As/Se–Sn 180°). Through its 1 As and 5 Se, Sn2 shares edges with 12 Sn, and corners with 6 Sn (Sn–As/Se–Sn 176 to 180°).", "No lower state came from starting with parallel or opposed spins."], "on_the_method": {"known_error": "On compounds with a large volume per atom in our tests, it missed measured formation enthalpies by 0.06 eV per atom and volumes by 1.7% on average. Its competing phases and elements may have used any of our builds. Put on one zero, their energies agreed within 0.13 meV per atom in nine of ten, but about one magnetic run in fifty ended in another state."}}, "run_times": {"relaxation_and_ground_state": ["The learned potential PET-MAD, first guess at the structure, which DFT may not use (8 atoms): 12 s on 4 vCPUs (AMD EPYC).", "r²SCAN+rVV10 single point, 6 runs (8 atoms): from 7 s (144 k-points, light settings) to 14 s (432 k-points) on 4 vCPUs (AMD EPYC), summing to 61 s.", "r²SCAN+rVV10 single point, 2 runs (16 atoms, 72 k-points, spin-polarised, light settings): 9 s each on 16 vCPUs (AMD EPYC).", "r²SCAN+rVV10 relaxation, 2 runs (8 atoms): 8 s (200 k-points, 6 steps) and 9 s (432 k-points, 3 steps) on 16 vCPUs (AMD EPYC).", "r²SCAN+rVV10 single point with band energies (8 atoms, 245 k-points, bands at 105 k-points): 9 s on 16 vCPUs (AMD EPYC).", "r²SCAN+rVV10 single point with density of states (8 atoms, 5×5×5 k-mesh, 10×10×10 k-mesh for the density of states): 10 s on 16 vCPUs (AMD EPYC).", "r²SCAN+rVV10+SOC single point with density of states (8 atoms, 5×5×5 k-mesh, 10×10×10 k-mesh for the density of states): 17 s on 16 vCPUs (AMD EPYC).", "Together these used 24 vCPU-minutes."]}}